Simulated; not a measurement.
{"formula": "Ru3Sn7", "space_group": "Im-3m", "property": "surface energy and work function", "of": {"face": "(1 1 1)", "termination": "Sn, with Ru3Sn3 at 0.76 Å beneath it as cut"}, "method": {"name": "r²SCAN on a slab", "program": "dft", "known_error": "In our r²SCAN tests, work functions were 0.2 eV too low on average and up to 0.7 (37 faces of 16 crystals), and five elements' mean surface energies within 21% of measurement; compounds' are untested."}, "notes": ["The surface stress is rough: in our test on one face of a metal, it went from 0.8 to 1.9 N/m with the mesh and the thickness.", "The cut parts a slightly buckled plane of atoms, and a face that ends in the whole plane can have very different values.", "The cut breaks 11.8 Ru–Sn (2.75 to 2.76 Å), 9.2 Sn–Sn (2.91 to 3.32 Å) and 2.0 Ru–Ru (2.91 Å) bonds per nm², for the two new faces together.", "The slab is bare and stoichiometric. A learned potential (PET-OMat) chose its cut and starting positions, from which r²SCAN relaxed it. A reconstruction may have been missed, and no other thickness was tried.", "The values leave out spin–orbit coupling."], "structure": {"cell": {"a": 9.397}, "sites": [["Ru", "12e", 0.345, 0, 0], ["Sn", "12d", 0.25, 0, 0.5], ["Sn", "16f", 0.1606, 0.1606, 0.1606]], "relaxed_in": "r²SCAN", "starting_structure": "a measured one from the Crystallography Open Database", "slab": {"atoms": 80, "thickness_A": 10.9, "surface_cell": {"a": 13.29, "b": 13.29, "gamma": 60.0}}}, "values": {"surface_energy_J_per_m2": 1.01, "work_function_eV": 4.32, "tensile_surface_stress_averaged_over_directions_N_per_m": 0.8, "outer_atoms_move_out_from_slab_middle_A": {"Sn": -0.04}}, "ground_state": {"method": "r²SCAN", "program": "dft", "energy_above_hull_meV_per_atom": 0, "magnetic_order": "none"}, "run_times": {"this_property": ["The learned potential PET-OMat, first guess at the structure, which DFT may not use (20 atoms): 13 s on 4 vCPUs (AMD EPYC).", "The learned potential PET-OMat, screening and relaxations of candidate slabs, 3 runs (at most 112 atoms): from 46 s (1 face) to 2.9 min (7 faces) on 16 vCPUs, summing to 4.5 min.", "r²SCAN relaxation in a fixed cell, 5 runs (cell with vacuum): from 43 s (40 atoms, 25 k-points, 6 steps) to 2.1 min (80 atoms, 12 k-points, 5 steps) on 16 vCPUs (AMD EPYC), summing to 6.7 min.", "r²SCAN single point, 9 runs: from 28 s (20 atoms, 490 k-points) to 3.3 min (20 atoms, 600 k-points) on 16 vCPUs (AMD EPYC), summing to 13 min.", "Together these used 6.5 vCPU-hours.", "These runs were for 5 cuts of its faces together."]}}